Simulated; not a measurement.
{"material": "amorphous Al₅₄B₄₆ oxide", "nominal_atomic_percent": {"Al": 21.6, "B": 18.4, "O": 60.0}, "how_its_cells_were_made": "The learned potential PET-MAD-S 1.6 cooled 6 melts of about 100 atoms (starting temperature 3200 to 3500 K) at 89 to 97 K/ps, with its pressure corrected to DFT's, to 45% of their starting temperature, and then to 300 K in a few ps. VASP, in r²SCAN+rVV10 without spin, then relaxed each glass's atoms and volume at 0 K. Springs kept the hot anions from pairing. So fast a quench leaves more disorder than a real glass has, and the composition may really crystallise or unmix.", "cell": "Number 2 of 6. One cell's values scatter about the glass's.", "atoms_in_the_cell": {"Al": 21, "B": 19, "O": 60}, "structure": {"method": "A learned potential's quench, last relaxed in r²SCAN+rVV10 by our DFT code.", "cubic_cell_side_angstrom": 10.459, "positions_angstrom": {"Al": [[6.95, 3.69, 4.09], [1.25, 4.75, 4.85], [3.23, 2.71, 6.63], [8.83, 2.21, 9.46], [6.67, 3.26, 7.24], [9.49, 8.13, 8.88], [7.81, 4.2, 1.23], [1.79, 1.88, 9.5], [4.63, 5.73, 2.93], [2.12, 4.15, 1.65], [9.99, 4.34, 2.85], [4.15, 2.61, 3.11], [3.39, 10.06, 6.24], [0.1, 10.43, 5.54], [1.84, 8.77, 7.87], [6.38, 6.15, 5.39], [9.0, 5.12, 6.06], [4.31, 9.88, 9.44], [5.58, 0.97, 5.11], [8.46, 10.11, 0.84], [6.19, 1.44, 0.58]], "B": [[9.93, 5.4, 8.88], [5.85, 9.81, 2.5], [6.01, 4.37, 10.01], [4.16, 7.79, 4.72], [7.15, 6.79, 0.18], [8.38, 7.91, 6.35], [4.49, 4.87, 6.99], [8.78, 6.88, 2.02], [0.75, 9.96, 10.13], [3.87, 1.85, 0.55], [4.58, 8.04, 1.25], [2.24, 6.07, 7.05], [8.17, 1.36, 6.75], [6.87, 8.82, 9.4], [3.89, 5.61, 0.36], [10.36, 3.69, 10.42], [9.36, 8.93, 3.33], [1.79, 2.11, 4.4], [6.11, 8.9, 5.88]], "O": [[3.82, 6.63, 4.13], [3.14, 4.96, 7.2], [8.7, 9.79, 2.54], [2.76, 2.61, 0.44], [3.43, 9.54, 7.98], [7.39, 8.85, 6.32], [1.92, 0.19, 10.0], [6.01, 9.73, 9.01], [0.6, 8.91, 9.15], [4.66, 4.85, 10.03], [5.83, 10.45, 3.67], [6.94, 1.65, 6.11], [8.89, 3.68, 10.42], [5.19, 8.57, 2.36], [9.19, 0.6, 6.45], [9.44, 8.06, 7.15], [2.49, 2.15, 8.01], [6.53, 7.49, 9.65], [5.35, 9.95, 6.19], [8.22, 9.13, 9.64], [0.41, 4.71, 9.61], [9.37, 6.52, 9.44], [4.03, 8.7, 0.24], [2.25, 7.09, 7.89], [5.34, 5.86, 6.75], [6.51, 4.0, 8.78], [5.61, 7.82, 5.13], [2.6, 5.47, 0.59], [4.63, 1.72, 1.69], [0.12, 2.32, 9.68], [7.88, 1.18, 0.02], [6.9, 5.45, 0.32], [9.44, 7.56, 2.96], [6.33, 3.28, 0.63], [7.84, 7.44, 1.18], [2.13, 3.25, 5.28], [8.09, 6.67, 5.72], [4.57, 6.59, 1.31], [5.58, 2.6, 4.14], [6.18, 5.33, 3.78], [2.53, 2.04, 3.28], [4.57, 1.17, 9.99], [10.2, 10.21, 0.48], [0.76, 1.36, 4.72], [9.54, 4.94, 7.65], [9.92, 4.52, 4.71], [6.48, 10.29, 1.36], [7.39, 4.24, 5.79], [3.84, 1.27, 5.71], [9.91, 9.2, 4.53], [0.38, 3.61, 1.32], [1.38, 5.98, 6.01], [1.49, 9.85, 6.51], [3.36, 8.78, 5.04], [8.99, 5.52, 1.93], [1.29, 4.8, 3.12], [8.17, 2.26, 7.84], [4.87, 3.52, 6.81], [3.84, 4.23, 2.54], [8.19, 3.46, 2.86]]}}, "density": {"method": "The volume that VASP's r²SCAN+rVV10 gave after the learned potential's quench.", "known_error": "It was 4% from the measured density (root mean square) in 45 oxide glasses and dense films.", "g_per_cm3": 2.51}, "thermal_conductivity": {"method": "Calculated by the harmonic theory of Allen and Feldman, in r²SCAN+rVV10 without spin, by our plane-wave PAW DFT code. That relaxed the cell's atoms again at its volume, to 0.003 eV/Å, and found its force constants by perturbation theory, at 500 eV and Γ. They were interpolated to 4×4×4 wavevectors, with the long-ranged forces of the Born charges. A mode's diffusivity sums its couplings to the others by the heat flux, and we gave that sum's delta function a Gaussian's standard deviation of 1.7 meV, which is four spacings of the lower half of the modes. The modes have Bose–Einstein statistics, and the structure is frozen at every temperature. Anharmonicity, the long free paths of sound waves, any electrons' heat and a film's interfaces are left out.", "known_error": "It usually reads low, and it failed its check on films. For about 55 bulk oxide glasses at room temperature, it gave a median 0.8 of the measured value, and 0.65 to 1.1 for eight in ten. About a quarter of those were measured as diffusivities, which we multiplied by our own heat capacities. For 19 oxide and nitride films the median was 0.8 too, but that range was 0.5 to 1.6, and it predicted the changes between one laboratory's films no better than assuming none. In–Zn and In–Ga–Zn oxides read 0.45 to 0.75, and no oxide of Hf or Zr could be checked. Other temperatures are nearly unchecked, and the cold values can be much lower still, as Si₃N₄'s was at 100 K.", "at_300_k_w_per_m_k": 0.983, "along_x_y_and_z_at_300_k_w_per_m_k": [1.02, 1.01, 0.92], "by_temperature_w_per_m_k": {"100 K": 0.435, "150 K": 0.636, "200 K": 0.787, "250 K": 0.899, "300 K": 0.983, "400 K": 1.1, "500 K": 1.17, "600 K": 1.21}}, "dielectric_response": {"method": "Perturbation theory in r²SCAN+rVV10 by our DFT code, on a shifted 2×2×2 mesh, with the ions' part from the harmonic modes at Γ. One soft mode can dominate that part in a cell.", "known_error": "These weren't themselves checked against measurements. In 356 oxide cells both constants were a median 2% above those of a method in VASP, whose static constant erred by about 25% against measured oxides. That one was 1.6 to 1.8 times too high for five of nine films with much La or Zr, and only 0.4 to 0.6 of the four highest measured constants, those of Nb₂O₅, SrTa₂O₆, LaLuO₃ and a bismuth borate.", "electronic_dielectric_constant": 2.48, "static_dielectric_constant": 5.73, "mean_born_charges_e": {"Al": 2.78, "B": 2.21, "O": -1.67}}, "run_times": ["r²SCAN+rVV10 relaxation, perturbation theory with a field and Allen–Feldman sums in our DFT code (100 atoms): 372 s on 16 vCPUs (AMD EPYC)."]}